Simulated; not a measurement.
{"formula": "Mn5GeB2", "space_group": "I4/mcm", "property": "surface energy and work function", "of": {"face": "(1 0 1)", "terminations": ["Mn, with Mn at 0.20 Å and B at 0.59 Å beneath it as cut", "Mn, with B at 0.39 Å, Mn at 0.79 Å and Ge at 1.05 Å beneath it as cut"]}, "method": {"name": "r²SCAN on a slab", "program": "dft", "known_error": "In our r²SCAN tests on four faces of Fe and Ni, work functions were 0.25 to 1.0 eV too low, and Fe's mean surface energy matched measurement; other magnets' are untested."}, "notes": ["The slab was started in the crystal's magnetic order, and no other was tried at the face.", "The surface stress is rough: in our test on one face of a metal, it went from 0.8 to 1.9 N/m with the mesh and the thickness.", "The moments are sizes, for each element's outermost atoms, however deep those lie. Each is within a sphere whose radius is about 0.4 of its atom's shortest bond, so a change in that bond at the face changes the value by that alone.", "The cut parts a slightly buckled plane of atoms, and a face that ends in the whole plane can have very different values.", "The cut breaks 35.0 Mn–Mn (2.53 to 2.96 Å), 17.5 Mn–B (2.18 to 2.26 Å), 14.6 Mn–Ge (2.45 to 2.69 Å) and 2.9 B–B (1.89 Å) bonds per nm², for the two new faces together.", "The slab's two sides differ, so its energy and stress are their means, and any pair of numbers is in the order of the terminations.", "The slab is bare and stoichiometric. A learned potential (PET-OMat) chose its cut and starting positions, from which r²SCAN relaxed it, with its middle held. A reconstruction may have been missed, and no other thickness was tried.", "The remaining notes are on the crystal's structure and ground state.", "r²SCAN can give a metal moments that are too large, or that the real one lacks, and can choose the wrong order."], "structure": {"cell": {"a": 5.645, "c": 10.761}, "sites": [["Mn", "4c", 0, 0, 0], ["Mn", "16l", 0.1706, 0.6706, 0.1314], ["Ge", "4a", 0, 0, 0.25], ["B", "8h", 0.3818, 0.8818, 0]], "relaxed_in": "r²SCAN", "starting_structure": "a calculated one from the Alexandria database", "slab": {"atoms": 48, "thickness_A": 15.0, "surface_cell": {"a": 5.64, "b": 6.7, "gamma": 114.9}}}, "values": {"mean_surface_energy_J_per_m2": 2.1, "work_function_eV": [4.06, 3.95], "mean_tensile_surface_stress_averaged_over_directions_N_per_m": 1.0, "outer_atoms_move_out_from_slab_middle_A": [{"Mn": 0.25}, {"Mn": -0.05}], "moment_within_spheres_of_topmost_atoms_μB": [{"Mn": 3.96}, {"Mn": 3.24}], "their_moment_within_spheres_in_the_crystal_μB": [{"Mn": 0.27}, {"Mn": 2.65}]}, "ground_state": {"method": "r²SCAN", "program": "dft", "energy_above_hull_meV_per_atom": 53, "magnetic_order": "ferromagnetic"}, "notes_on_the_results": {"notes": ["Another cut of this face gives 2.11 J/m², as the mean of its two sides.", "Another cut of this face gives 2.1 J/m²."]}, "run_times": {"this_property": ["The learned potential PET-OMat, first guess at the structure, which DFT may not use (16 atoms): 9 s on 4 vCPUs (AMD EPYC).", "The learned potential PET-OMat, screening and relaxations of candidate slabs, 3 runs (at most 96 atoms): from 56 s (1 face) to 2.1 min (13 faces) on 16 vCPUs (Intel Xeon), summing to 4.1 min.", "r²SCAN relaxation in a fixed cell, 7 runs (spin-polarised, cell with vacuum): from 47 s (32 atoms, 49 k-points, 5 steps) to 20 min (96 atoms, 21 k-points, 7 steps) on 16 vCPUs, summing to 50 min.", "r²SCAN single point, 9 runs (spin-polarised): from 48 s (32 atoms, 100 k-points, cell with vacuum) to 8.1 min (96 atoms, 45 k-points, cell with vacuum) on 16 vCPUs, summing to 35 min.", "r²SCAN single point (16 atoms, 1,300 k-points, spin-polarised): 6 s on one H100 GPU.", "r²SCAN single point, 2 runs (16 atoms, spin-polarised): 87 s (1,377 k-points) and 2.4 min (1,170 k-points) on 16 vCPUs.", "Together these used 25 vCPU-hours and 6 s of an H100.", "These runs were for 7 cuts of its faces together."]}}